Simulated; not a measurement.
{"formula": "Ir2Se3", "space_group": "R-3c", "property": "Seebeck coefficient against doping and temperature", "of": {"carriers": "electrons"}, "method": {"name": "Boltzmann equation at a constant relaxation time, on r²SCAN's bands with spin–orbit coupling", "program": "The DFT code and BoltzTraP2 26.3.1", "known_error": "In our tests on 18 doped crystals with gaps under 1 eV in r²SCAN, it missed 76 measured coefficients by 24 μV/K in the median, and nine in ten by under 100."}, "notes": ["BoltzTraP2 interpolated the bands from 187 k-points that symmetry leaves distinct, and misses further points near the edges by about 1 meV.", "The undoped values hang on the gap, and the coefficient above all on the assumption that electrons and holes have the same relaxation time. At 300 K they hold only for a perfect crystal, since a real one's defects can outnumber so few carriers. At 300 K the coefficient can be tens of μV/K off, since the sums count no state over 18 kT from the Fermi level.", "Each mass is that of one parabolic band with as many electrons and the same conductivity or Seebeck coefficient. Those are of the electrons alone, and count the undoped crystal's own among them.", "The values without an axis are for grains of all orientations side by side.", "While one sign of carrier conducts, the coefficient depends on how the relaxation time changes with energy, and not on its length. The second set of values has scattering in proportion to the density of states, which in doped crystals missed measurements by more, nearly always falling short, and sometimes had the wrong sign.", "Doping only moves the Fermi level in the static crystal's bands, which is crude at 10²¹ per cm³. Phonon drag and polarons are left out, and whether the crystal can be so doped or so heated isn't calculated."], "caution": "Some of these results are doubtful; see the notes after them.", "structure": {"cell": {"a": 6.32, "c": 16.554}, "sites": [["Ir", "12c", 0, 0, 0.1485], ["Se", "18e", 0.2967, 0, 0.25]], "relaxed_in": "r²SCAN", "starting_structure": "a calculated one from the Alexandria database"}, "values": {"net_doping_per_cm3": [1e+18, 1e+19, 1e+20, 1e+21], "seebeck_coefficient_microvolt_per_K": {"300 K": [-612, -415, -224, -86], "600 K": [-317, -514, -328, -160], "900 K": [15, -183, -376, -205]}, "seebeck_coefficient_with_scattering_by_density_of_states_microvolt_per_K": {"300 K": [-558, -361, -172, -27], "600 K": [272, -384, -252, -86], "900 K": [233, 156, -257, -139]}, "seebeck_coefficient_by_axis_microvolt_per_K": {"a": {"300 K": [-606, -408, -217, -80], "600 K": [-331, -506, -320, -155], "900 K": [1, -193, -373, -204]}, "c": {"300 K": [-627, -429, -238, -97], "600 K": [-295, -528, -342, -167], "900 K": [35, -166, -380, -205]}}, "conductivity_over_relaxation_time_1e18_per_ohm_m_s": {"300 K": [0.025, 0.25, 2.5, 22], "600 K": [0.04, 0.23, 2.2, 20], "900 K": [0.45, 0.48, 2.0, 19]}, "conductivity_over_relaxation_time_by_axis_1e18_per_ohm_m_s": {"a": {"300 K": [0.025, 0.25, 2.5, 20], "600 K": [0.038, 0.21, 2.1, 18], "900 K": [0.4, 0.43, 1.9, 17]}, "c": {"300 K": [0.024, 0.24, 2.5, 25], "600 K": [0.046, 0.25, 2.5, 24], "900 K": [0.54, 0.56, 2.4, 22]}}, "undoped_seebeck_coefficient_microvolt_per_K": {"300 K": 308, "600 K": 92, "900 K": 38}, "undoped_seebeck_coefficient_with_scattering_by_density_of_states_microvolt_per_K": {"300 K": 853, "600 K": 399, "900 K": 239}, "undoped_seebeck_coefficient_by_axis_microvolt_per_K": {"a": {"300 K": 245, "600 K": 70, "900 K": 25}, "c": {"300 K": 413, "600 K": 126, "900 K": 58}}, "undoped_conductivity_over_relaxation_time_1e18_per_ohm_m_s": {"300 K": 6.6e-05, "600 K": 0.037, "900 K": 0.45}, "undoped_conductivity_over_relaxation_time_by_axis_1e18_per_ohm_m_s": {"a": {"300 K": 6.1e-05, "600 K": 0.034, "900 K": 0.4}, "c": {"300 K": 7.4e-05, "600 K": 0.043, "900 K": 0.54}}, "undoped_carriers_of_each_sign_per_cm3": {"300 K": 800000000000000.0, "600 K": 6.4e+17, "900 K": 9.7e+18}, "fermi_level_above_the_conduction_band_bottom_eV": {"300 K": [-0.12, -0.06, 0.01, 0.13], "600 K": [-0.29, -0.18, -0.06, 0.1], "900 K": [-0.33, -0.29, -0.15, 0.06]}, "conductivity_mass_in_electron_masses": {"300 K": [1.1, 1.1, 1.1, 1.3], "600 K": [1.3, 1.3, 1.3, 1.4], "900 K": [1.4, 1.4, 1.4, 1.5]}, "seebeck_mass_in_electron_masses": {"300 K": [2.5, 2.5, 2.5, 3.0], "600 K": [2.9, 2.9, 3.0, 3.3], "900 K": [3.2, 3.2, 3.2, 3.3]}, "highest_power_factor_over_relaxation_time_1e10_W_per_m_K2_s": {"300 K": 16, "600 K": 52, "900 K": 79}, "doping_at_that_power_factor_per_cm3": {"300 K": 1e+21, "600 K": 1e+21, "900 K": 1e+21}, "seebeck_coefficient_at_that_power_factor_microvolt_per_K": {"300 K": -86, "600 K": -160, "900 K": -205}, "with_a_coefficient_of_at_least_100_microvolt_per_K": {"highest_power_factor_over_relaxation_time_1e10_W_per_m_K2_s": {"300 K": 16}, "doping_at_that_power_factor_per_cm3": {"300 K": 7e+20}, "seebeck_coefficient_at_that_power_factor_microvolt_per_K": {"300 K": -100}}, "gap_of_these_bands_eV": 0.54}, "ground_state": {"method": "r²SCAN", "program": "dft", "energy_above_hull_meV_per_atom": 47, "magnetic_order": "none"}, "notes_on_the_results": {"notes": ["The undoped crystal's own electrons and holes change the coefficient by 10 μV/K or more up to 10¹⁸ per cm³ at 600 K and up to 10²⁰ at 900 K, and the second set's often at heavier doping and lower temperature too. Those values, of which some even have their sign reversed, hang on the gap, and on giving electrons and holes the same relaxation time. r²SCAN usually makes a gap too narrow. HSE06 gives these bands a gap of 1.07 eV.", "The bands have a gap of 0.54 eV, against a gap of 0.63 eV without spin–orbit coupling.", "Within 0.3 eV of their bottom, the conduction bands have minima at the zone-boundary point k = (0, 0.5, 1) (3 valleys), at a point near k = (0.21, 0.39, 1.03) (6 valleys, 0.25 eV higher) and at Γ (one valley, 0.26 eV higher). Here k is in the reciprocal axes of the conventional cell. Valleys with a barrier of under 15 meV between them count as one.", "The highest power factor is sought among the dopings of 10¹⁷ to 10²¹ per cm³ that give the coefficient the carriers' own sign, and leave the Fermi level within 0.5 eV of the gap. At 300, 600 and 900 K it is still rising at one of those limits. At 300 K its coefficient is under 100 μV/K in size, so the carriers' own conduction of heat would leave a poor thermoelectric.", "The remaining notes are on the crystal's structure and ground state.", "At its size, the gap in r²SCAN is typically 20 to 40% too narrow, by our tests, and can be under half the real one."]}, "run_times": {"this_property": ["r²SCAN+SOC single point with band energies, 3 runs (10 atoms, 100 k-points): from 12 s (bands at 35 k-points) to 62 s (bands at 160 k-points) on 16 vCPUs, summing to 92 s.", "BoltzTraP2, band interpolation and Boltzmann transport (10 atoms, 8 bands, 187 irreducible k-points): 6 s on 4 vCPUs (Intel Xeon).", "BoltzTraP2, band interpolation and search for valleys (10 atoms, 8 bands, 187 irreducible k-points): 3 s on 4 vCPUs (Intel Xeon).", "Together these used 25 vCPU-minutes."]}}